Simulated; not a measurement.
{"formula": "CaLaMg2Au4", "space_group": "P4/mmm", "property": "plasma frequency and Fermi velocity", "method": {"name": "r²SCAN", "program": "The DFT code and BoltzTraP2 26.3.1", "known_error": "In our tests on 28 metals, its plasma frequencies missed the measured ones by 13% in the median and were mostly too high, most of all in the magnets Fe and FeSn, at 1.7 and 2.6 times the measured."}, "notes": ["BoltzTraP2 interpolated the bands from 735 irreducible k-points. The sums over the Fermi surface are at 300 K, without spin–orbit coupling. The plasma frequency is Drude's, unscreened. All electrons are taken to have one mean free path λ, which isn't calculated. Correlations that make electrons heavier are left out."], "structure": {"cell": {"a": 5.001, "c": 7.009}, "sites": [["Ca", "1a", 0, 0, 0], ["La", "1d", 0.5, 0.5, 0.5], ["Mg", "1b", 0, 0, 0.5], ["Mg", "1c", 0.5, 0.5, 0], ["Au", "4i", 0, 0.5, 0.2368]], "relaxed_in": "r²SCAN", "starting_structure": "a calculated one from the Open Quantum Materials Database"}, "values": {"plasma_frequency_eV": 5.49, "rms_fermi_velocity_1e5_m_per_s": 6.63, "resistivity_times_mean_free_path_1e-16_ohm_m2": 11.9, "lowest_plasma_frequency_eV": 5.43, "highest_plasma_frequency_eV": 5.61, "resistivity_times_mean_free_path_along_best_axis_1e-16_ohm_m2": 11.1, "resistivity_times_mean_free_path_along_worst_axis_1e-16_ohm_m2": 12.3}, "ground_state": {"method": "r²SCAN", "program": "dft", "energy_above_hull_meV_per_atom": 67, "magnetic_order": "none"}, "notes_on_the_results": {"notes": ["The plasma frequency is 5.43 eV in the ab plane and 5.61 along c, with a root mean square of 5.49. On their own k-mesh, these sums have 0.58 states per eV and atom at the Fermi level.", "The resistivity times λ is 12.3 × 10⁻¹⁶ Ω m² in the ab plane and 11.1 along c, with a harmonic mean of 11.9."]}, "run_times": {"this_property": ["r²SCAN single point with band energies, 2 runs (8 atoms, 256 k-points): 12 s (bands at 54 k-points) and 22 s (bands at 126 k-points) on 4 vCPUs.", "r²SCAN single point with band energies, 5 runs (8 atoms, 256 k-points): from 8 s (bands at 280 k-points) to 13 s (bands at 735 k-points) on 16 vCPUs (AMD EPYC), summing to 51 s.", "BoltzTraP2, band interpolation and Boltzmann transport, 4 runs (8 atoms, 6 bands): from 7 s (54 irreducible k-points) to 13 s (735 irreducible k-points) on 4 vCPUs (AMD EPYC), summing to 37 s.", "Together these used 18 vCPU-minutes."]}}